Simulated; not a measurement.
{"formula": "Ba2ZnO3", "space_group": "C2/c", "property": "point defect", "of": {"defect": "O vacancy", "site": ["O", "4e", 0, 0.003, 0.25]}, "method": {"name": "r²SCAN supercell at one k-point, searched from several starting structures in PBEsol, corrected for its size, and set against HSE06's band edges", "program": "VASP 6.6.1, with our DFT code for the band edges and the permittivity, and pydefect 0.10.1 for the correction", "known_error": "Seven anion vacancies' levels were 0.6 eV from measured ones on average; formation energies were 0.5 eV off for Schottky and Frenkel pairs, nearly all in halides, and a like calculation of neutral oxygen vacancies was 0.8 eV off."}, "notes": ["The remaining notes are on the crystal's structure and ground state.", "The gap in r²SCAN is typically 20 to 30% too narrow, by our tests."], "caution": "Some of these results are doubtful; see the notes after them.", "structure": {"cell": {"a": 5.849, "b": 11.374, "c": 12.585, "beta": 93.29}, "sites": [["Ba", "8f", 0.2336, 0.2051, 0.3474], ["Ba", "8f", 0.2409, 0.1037, 0.925], ["Zn", "8f", 0.2294, 0.4983, 0.8362], ["O", "4e", 0, 0.003, 0.25], ["O", "4e", 0, 0.4063, 0.25], ["O", "8f", 0.1818, 0.3297, 0.8669], ["O", "8f", 0.2271, 0.0985, 0.5352]], "relaxed_in": "r²SCAN", "starting_structure": "a measured one from the Crystallography Open Database"}, "values": {"host_band_gap_eV": 4.41, "stable_charges": [2, 1, 0], "further_charges_may_be_stable": true, "transition_levels": [{"charges": "+2/+1", "above_valence_band_eV": 2.19, "below_conduction_band_eV": 2.22}, {"charges": "+1/0", "above_valence_band_eV": 2.38, "below_conduction_band_eV": 2.03}], "formation_energy_with_fermi_level_at_valence_band_top_eV": {"+2": -3.44, "+1": -1.25, "0": 1.13}, "formation_energy_with_fermi_level_in_mid_gap_eV": 0.95, "growth_for_these_energies": {"favours_the_defect": "most", "chemical_potentials_from_elements_at_0_K_eV": {"O": -3.62}, "in_equilibrium_with": ["solid BaO from the Materials Project", "solid BaZn₁₃ from the Materials Project"]}, "opposite_growth": {"chemical_potentials_from_elements_at_0_K_eV": {"O": -1.1}, "in_equilibrium_with": ["O₂ gas at 1000 K and 1 bar"], "adds_to_formation_energy_eV": 2.51}, "unpaired_electrons": {"+2": 0, "+1": 1, "0": 0}, "capture_of_a_carrier": {"charge_before": 2, "captures": "electron", "zero_phonon_line_eV": 2.22, "relaxation_energy_eV": 1.01, "mean_phonon_energy_meV": 40, "huang_rhys_factor": 25.2, "classical_barrier_to_nonradiative_capture_eV": 0.36, "emission_peak_if_radiative_eV": 1.21, "emission_width_at_300_K_eV": 0.59}}, "ground_state": {"method": "r²SCAN", "program": "our DFT code", "energy_above_hull_meV_per_atom": 0, "magnetic_order": "none"}, "notes_on_the_results": {"notes": ["Charges from +2 to 0 were calculated, in a supercell of 72 atoms whose images lie 10.5 Å apart. There, at one mean-value k-point, away from Γ, VASP relaxed nine defect structures with PBEsol, and then, with r²SCAN, the best at each charge that the defect held. A relaxation stops, often at its first step in the second functional, once it is predicted to gain under 4 meV more in the first or 8 meV in the second, and that gain is counted. One that runs out of steps may have up to 50 meV left. The size correction (after Kumagai and Oba) uses a static permittivity of 17 to 22 by axis. Of three sites it is on the one that is lowest at a charge of +2, by 0.02 and 0.21 eV in PBEsol. Its other charges were started only there, and on another site its levels may differ. Of the four sites that O has, only three were calculated.", "Aligned by the mean electrostatic potential, HSE06's valence-band top lies 0.81 eV below r²SCAN's, and its conduction-band bottom 0.21 eV above r²SCAN's, whose gap is 3.39 eV with the supercell's settings. Unless it is said below, a deep level stays put while those edges move, so its depth changes by that edge's shift.", "At a charge of +2, its 2 nearest Zn (at first 1.97 Å away) move about 0.2 Å outwards. At a charge of +1, with one unpaired electron and 67% of the atoms' spin on two Zn and five O, its 2 nearest Zn (at first 1.97 Å away) move about 0.05 Å inwards. At a charge of 0, its 2 nearest Zn (at first 1.97 Å away) move about 0.45 Å inwards.", "At a charge of +2 the defect can capture an electron from the conduction-band bottom, which frees 2.22 eV. The atoms then move, by 3.7 amu^½ Å in mass-weighted distance, and give 1.01 eV to phonons, so the emission peaks at 1.21 eV. Of that relaxation, 0.36 eV is the correction for the cell's size, mostly for the ions' polarisation beyond it. The motion and its forces are only those within the cell. By the forces that set off that motion, the phonons' mean energy is 40 meV, and so the Huang–Rhys factor is 25. That makes the band 0.47 eV wide at half its height in the cold, and 0.59 eV at 300 K. The two states' parabolas cross 0.36 eV up, which is the classical barrier to capture without light. Any error in HSE06's gap passes into these energies. Stiff modes rule the phonons' mean energy, so the Huang–Rhys factor is a lower bound. In our tests in GaN, this method's emission peaks were 0.15 to 0.9 eV too low.", "No run was made at a negative charge, since the search stops where PBEsol shows no level of the defect's own for more electrons, so such a state isn't ruled out.", "O₂ is taken as no richer than at 1000 K and 1 bar, and all else is at 0 K. With the Fermi level less than 1.72 eV above the valence-band top its energy is below zero, so it would form until it had pushed the Fermi level back.", "The charge +1 is stable by only 0.10 eV, which is within this method's error, so it may not be stable at all. HSE06 often makes so wide a gap too narrow, by a few tenths of an eV or, in the widest, by over 2 eV, so levels may lie further from one edge or both than is given, and one just inside the true gap may be missed. The edges' error also passes into the formation energies of charged states, and of those with a shallow or localised carrier."]}, "run_times": {"this_property": ["Our DFT code, r²SCAN single point (24 atoms, 24 k-points): 13 s on 4 vCPUs (AMD EPYC).", "Our DFT code, HSE06 single point with band energies (24 atoms, 20 k-points, bands at 1 k-point): 2.6 min on 16 vCPUs (AMD EPYC).", "Our DFT code, r²SCAN single point with band energies (24 atoms, 50 k-points, bands at 4 k-points): 10 s on 16 vCPUs (AMD EPYC).", "Our DFT code, r²SCAN DFPT Γ-point phonons, permittivity and Born charges with their ground state (24 atoms, 24 k-points, further k-points of its own for the field's response): 72 s on 16 vCPUs (AMD EPYC).", "pydefect, finite-size charge corrections, 10 runs: 2 to 3 s each on 4 vCPUs, summing to 26 s.", "Its runs, timed or not, include those on the perfect crystal, and any on an element, but not those behind its hull of competing phases."]}}